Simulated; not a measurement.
{"material": "amorphous Hf₀.₈P₀.₂O₁.₈N₀.₂ on monolayer MoS₂", "family": "amorphous insulators on monolayer channels", "design": {"channel": "MoS2", "host": "Hf", "guest": "P", "share": 0.2, "nitrogen": 0.1}, "what": "one periodic stack of amorphous Hf₀.₈P₀.₂O₁.₈N₀.₂ and monolayer MoS₂, with two interfaces", "formula": "Hf30Mo12H8N8O72P8S24", "method": "A stack is periodic, with one perfect trigonal prismatic sheet of 12 formula units between the two faces of a film of the insulator. The film was melted and quenched alone by the learned potential PET-MAD, with every mass set to 25 u, and four hydrogens on each face, which extra anions balance (two H₂O in an oxide). Restraints kept it within 21 Å, the anions apart, and each hydrogen on an anion near its face. That potential, with D3's dispersion, laid the sheet on the film and set the stack's height. Then r²SCAN+rVV10 relaxed its atoms for up to about eight steps at Γ, and r²SCAN at one other k-point lined up the sheet and the film's middle by the potentials at their atoms. The insulator's edges are medians over 6 cells of the glass alone, which PET-MAD quenched and r²SCAN relaxed. They are from PBE0 with 1/ε∞ of exact exchange, in one snapshot of PET-MAD's zero-point and 300 K vibrations. The sheet is cut from the 2H crystal, as r²SCAN+rVV10 relaxes that. Its edges are the free sheet's in HSE06, each moved as spin–orbit coupling moves r²SCAN's. The code is our DFT code, but for the crystal, the spin–orbit shifts and the glass's ε∞, which are VASP's.", "check_against_measurements": {"summary": "This method failed its check, against 20 barriers for holes by photoemission on MoS₂ and WS₂ of one or more layers. A change of insulator was 1.31 eV off (root mean square), where 0.5 was allowed and predicting no change gives 1.28. The values were 1.0 eV off, and the worst, one each of TiO₂ and ZnO, 2.5 eV. Three changes of channel on silica were 0.95 eV off, against 0.57. Six conduction edges by internal photoemission were from 0.4 eV too low to 1.4 eV too high. These figures are from before hydrogen was tethered to the anions in the melt. The channel's gap, which the barrier for electrons subtracts, is unchecked, as are the density, the permittivity and the bonds.", "properties": {}}, "caveats": ["The barriers rest on the dipoles of the film's faces, which the potential and the assumed amount of hydrogen set, and the standard errors leave that out. The potential feels no long-range field, and nothing keeps a film unpolarised. So a stack's barriers are for the film's middle, between faces whose own can differ by 2 eV. An insulator that is grown on a sheet may meet it quite differently, and its screening of the sheet's gap isn't included.", "A stack has a gap if r²SCAN gives it over 0.3 eV at its one k-point. The others are averaged in, and the mean is unsound if they are the majority.", "By our own rule, a cell is partly crystallised if its cations' strongest Bragg peak is over half a perfect crystal's. Glassy ones have 0.15 to 0.4 of it, and some lie between.", "The hybrid's gaps of these glasses can miss those of real films by about 2 eV either way. Silica's is 9.9 eV against a measured 8.9 (Afanas'ev and Stesmans, 2000).", "The quick quench leaves defects in some films, such as molecules of water, or silicon with under four anions."], "against_photoemission": "This very pair wasn't compared. In the check's HfO₂ on multilayer MoS₂, the barrier for holes is 0.19 eV above the median of 2 series of measurements (whose values span 0.2 eV). Nitrogen moves the valence edge, and this design may miss by another amount.", "this_stack": {"electron_barrier_ev": 1.8, "hole_barrier_ev": 2.057, "r2scan_gap_at_one_k_point_ev": 2.068}, "mean_of_all_stacks": {"electron_barrier_ev": 2.247, "hole_barrier_ev": 1.617, "percent_with_a_gap": 81.25}, "partly_crystallised": false, "strongest_bragg_peak_of_the_cations": 0.239, "closest_pair_across_without_hydrogen": {"atoms": "S–O", "angstrom": 2.84}, "hydrogens_on_no_anion": 0, "oxygens_with_two_or_more_hydrogens": 0, "quench_ps": 14.7, "structure_from_learned_potential": {"lattice_angstrom": [[11.0, 0.0, 0.0], [-5.5, 9.526, 0.0], [0.0, 0.0, 22.367]], "sites_fractional": [["Mo", 0.1873, 0.6507, 0.0602], ["S", 0.8541, 0.3166, 0.9903], ["S", 0.8551, 0.3176, 0.1281], ["Mo", 0.3538, 0.983, 0.0598], ["S", 0.0214, 0.6517, 0.9908], ["S", 0.0204, 0.649, 0.1303], ["Mo", 0.1871, 0.1501, 0.0603], ["S", 0.8558, 0.816, 0.9938], ["S", 0.8562, 0.817, 0.1322], ["Mo", 0.3553, 0.484, 0.06], ["S", 0.0187, 0.1479, 0.9915], ["S", 0.0228, 0.1522, 0.1307], ["Mo", 0.5212, 0.8179, 0.0621], ["S", 0.1889, 0.4841, 0.9906], ["S", 0.1874, 0.4833, 0.1287], ["Mo", 0.5191, 0.3151, 0.0592], ["S", 0.1862, 0.9825, 0.991], ["S", 0.1897, 0.985, 0.1298], ["Mo", 0.6898, 0.6501, 0.0625], ["S", 0.3525, 0.317, 0.9901], ["S", 0.3536, 0.3176, 0.1291], ["Mo", 0.855, 0.9835, 0.0623], ["S", 0.5276, 0.6548, 0.9928], ["S", 0.5205, 0.6498, 0.131], ["Mo", 0.686, 0.1499, 0.0602], ["S", 0.3558, 0.8162, 0.9909], ["S", 0.3529, 0.8174, 0.1305], ["Mo", 0.8549, 0.4842, 0.0596], ["S", 0.52, 0.149, 0.9896], ["S", 0.5191, 0.1495, 0.1292], ["Mo", 0.0222, 0.8165, 0.0618], ["S", 0.688, 0.485, 0.9908], ["S", 0.6858, 0.4784, 0.1292], ["Mo", 0.0212, 0.3159, 0.0597], ["S", 0.6878, 0.9831, 0.9928], ["S", 0.6872, 0.9853, 0.1315], ["N", 0.1175, 0.0236, 0.2758], ["Hf", 0.4275, 0.4662, 0.8075], ["O", 0.1577, 0.8297, 0.6152], ["N", 0.5368, 0.176, 0.7813], ["P", 0.801, 0.6768, 0.3065], ["O", 0.4215, 0.6022, 0.869], ["O", 0.0466, 0.3971, 0.5528], ["O", 0.5556, 0.0451, 0.6956], ["O", 0.6717, 0.2932, 0.3616], ["P", 0.6082, 0.201, 0.7159], ["O", 0.366, 0.0434, 0.3535], ["N", 0.2466, 0.3272, 0.4785], ["Hf", 0.4565, 0.9233, 0.7867], ["O", 0.5541, 0.2164, 0.471], ["O", 0.735, 0.8609, 0.5679], ["Hf", 0.5539, 0.1141, 0.5479], ["O", 0.8212, 0.4736, 0.8081], ["O", 0.4943, 0.9092, 0.5812], ["Hf", 0.6333, 0.8325, 0.3647], ["O", 0.3754, 0.0615, 0.5921], ["N", 0.962, 0.7198, 0.3087], ["O", 0.4586, 0.634, 0.5483], ["O", 0.2845, 0.8226, 0.8442], ["O", 0.641, 0.0329, 0.4909], ["Hf", 0.6454, 0.6553, 0.5179], ["O", 0.1762, 0.6998, 0.2724], ["Hf", 0.2613, 0.6262, 0.8387], ["O", 0.2218, 0.5147, 0.3896], ["Hf", 0.332, 0.6867, 0.3248], ["O", 0.9216, 0.521, 0.6216], ["O", 0.5736, 0.9286, 0.8526], ["O", 0.888, 0.2141, 0.8064], ["O", 0.1129, 0.1545, 0.8528], ["O", 0.2594, 0.6876, 0.6491], ["O", 0.1083, 0.6435, 0.7669], ["O", 0.4715, 0.3373, 0.3679], ["O", 0.4818, 0.6256, 0.3594], ["O", 0.5503, 0.2716, 0.6723], ["O", 0.9713, 0.485, 0.3198], ["O", 0.0516, 0.4488, 0.6965], ["O", 0.9205, 0.1592, 0.3001], ["Hf", 0.3018, 0.1634, 0.3132], ["O", 0.5144, 0.8419, 0.2999], ["P", 0.0533, 0.6498, 0.3163], ["O", 0.4452, 0.8362, 0.4083], ["O", 0.8343, 0.7283, 0.4661], ["P", 0.8038, 0.8256, 0.618], ["O", 0.0688, 0.4926, 0.8632], ["Hf", 0.2908, 0.5587, 0.7051], ["O", 0.7247, 0.578, 0.2512], ["O", 0.7682, 0.284, 0.7107], ["Hf", 0.8423, 0.272, 0.3318], ["O", 0.1256, 0.1217, 0.4006], ["N", 0.7865, 0.8131, 0.3115], ["O", 0.2537, 0.6265, 0.4966], ["O", 0.0104, 0.0544, 0.73], ["Hf", 0.9598, 0.4138, 0.7897], ["Hf", 0.9253, 0.0626, 0.8175], ["O", 0.7541, 0.5123, 0.5198], ["O", 0.6314, 0.6107, 0.8134], ["O", 0.3541, 0.2548, 0.7507], ["Hf", 0.4603, 0.7999, 0.5004], ["O", 0.7261, 0.2691, 0.5883], ["O", 0.9297, 0.3107, 0.4198], ["Hf", 0.6214, 0.3827, 0.2898], ["Hf", 0.3633, 0.4398, 0.397], ["O", 0.692, 0.0759, 0.3754], ["Hf", 0.2556, 0.4653, 0.5443], ["O", 0.8231, 0.9412, 0.889], ["Hf", 0.501, 0.0455, 0.4072], ["O", 0.6143, 0.778, 0.4601], ["P", 0.0328, 0.088, 0.6641], ["O", 0.4434, 0.501, 0.7156], ["O", 0.3691, 0.9433, 0.4877], ["O", 0.1394, 0.6924, 0.3777], ["O", 0.4453, 0.2567, 0.2514], ["O", 0.7618, 0.8723, 0.783], ["O", 0.1771, 0.0638, 0.5016], ["O", 0.2312, 0.4546, 0.7847], ["O", 0.7407, 0.7992, 0.6791], ["O", 0.7356, 0.2926, 0.2562], ["Hf", 0.3634, 0.9043, 0.6466], ["O", 0.4475, 0.3092, 0.8494], ["Hf", 0.8288, 0.1107, 0.4524], ["O", 0.7291, 0.5435, 0.6986], ["Hf", 0.7928, 0.7095, 0.7518], ["Hf", 0.6433, 0.4069, 0.429], ["O", 0.84, 0.9718, 0.404], ["O", 0.9646, 0.9467, 0.6238], ["O", 0.522, 0.4294, 0.5941], ["Hf", 0.9624, 0.0153, 0.3279], ["N", 0.9392, 0.7691, 0.8375], ["Hf", 0.1395, 0.8424, 0.7936], ["O", 0.9954, 0.7759, 0.7212], ["Hf", 0.6426, 0.7973, 0.8557], ["Hf", 0.0826, 0.5362, 0.44], ["O", 0.7131, 0.5583, 0.3554], ["Hf", 0.9268, 0.3336, 0.6247], ["Hf", 0.3839, 0.333, 0.6607], ["O", 0.7977, 0.6897, 0.5938], ["O", 0.2838, 0.0527, 0.8231], ["O", 0.2875, 0.912, 0.7278], ["O", 0.9593, 0.1681, 0.6434], ["P", 0.8922, 0.6319, 0.483], ["P", 0.4036, 0.1927, 0.8015], ["O", 0.1867, 0.1571, 0.6461], ["O", 0.8749, 0.523, 0.4325], ["N", 0.4071, 0.7324, 0.7592], ["Hf", 0.1951, 0.9051, 0.5311], ["O", 0.9956, 0.1282, 0.4965], ["O", 0.2993, 0.5399, 0.2631], ["N", 0.0497, 0.7027, 0.5011], ["P", 0.1377, 0.163, 0.4682], ["O", 0.2709, 0.4261, 0.6309], ["O", 0.5342, 0.4969, 0.4593], ["O", 0.2545, 0.3249, 0.322], ["Hf", 0.0658, 0.6618, 0.6751], ["Hf", 0.7116, 0.4619, 0.6203], ["H", 0.1012, 0.9313, 0.2583], ["H", 0.2617, 0.3963, 0.2912], ["H", 0.7682, 0.2982, 0.2153], ["H", 0.2349, 0.5296, 0.2317], ["H", 0.723, 0.4065, 0.8132], ["H", 0.1609, 0.1259, 0.8801], ["H", 0.9212, 0.8201, 0.8716], ["H", 0.9063, 0.6697, 0.8535]]}, "structure_after_r2scan": {"lattice_angstrom": [[11.0, 0.0, 0.0], [-5.5, 9.526, 0.0], [0.0, 0.0, 22.367]], "sites_fractional": [["Mo", 0.1627, 0.586, 0.0606], ["S", 0.831, 0.253, 0.9902], ["S", 0.8299, 0.2519, 0.129], ["Mo", 0.3304, 0.9197, 0.0601], ["S", 0.9963, 0.5876, 0.991], ["S", 0.9964, 0.5859, 0.1309], ["Mo", 0.1636, 0.0866, 0.0616], ["S", 0.8293, 0.7531, 0.9924], ["S", 0.8328, 0.7556, 0.1319], ["Mo", 0.3312, 0.4203, 0.0617], ["S", 0.9975, 0.0858, 0.9923], ["S", 0.9976, 0.0876, 0.1316], ["Mo", 0.4963, 0.752, 0.0623], ["S", 0.1653, 0.4198, 0.991], ["S", 0.1632, 0.4199, 0.1306], ["Mo", 0.4963, 0.2524, 0.0606], ["S", 0.163, 0.9202, 0.9909], ["S", 0.1653, 0.9202, 0.1309], ["Mo", 0.665, 0.5869, 0.0631], ["S", 0.3295, 0.2535, 0.9912], ["S", 0.33, 0.2529, 0.1307], ["Mo", 0.8304, 0.9205, 0.0619], ["S", 0.5008, 0.5871, 0.9935], ["S", 0.4973, 0.5863, 0.1327], ["Mo", 0.6622, 0.0856, 0.0599], ["S", 0.3303, 0.7511, 0.9904], ["S", 0.3289, 0.7532, 0.1307], ["Mo", 0.8304, 0.4201, 0.0604], ["S", 0.4963, 0.0867, 0.99], ["S", 0.4966, 0.0858, 0.1302], ["Mo", 0.9974, 0.7536, 0.0614], ["S", 0.6635, 0.4214, 0.9914], ["S", 0.6629, 0.417, 0.1309], ["Mo", 0.998, 0.253, 0.0607], ["S", 0.6613, 0.9158, 0.9922], ["S", 0.6629, 0.921, 0.1315], ["N", 0.1229, 0.0354, 0.2772], ["Hf", 0.4392, 0.4946, 0.8083], ["O", 0.163, 0.846, 0.614], ["N", 0.542, 0.2005, 0.78], ["P", 0.8048, 0.6879, 0.3037], ["O", 0.4365, 0.634, 0.87], ["O", 0.0478, 0.4073, 0.5571], ["O", 0.5615, 0.0683, 0.6944], ["O", 0.6767, 0.3067, 0.3595], ["P", 0.6122, 0.2237, 0.7145], ["O", 0.371, 0.059, 0.3541], ["N", 0.2503, 0.3441, 0.4794], ["Hf", 0.4666, 0.9517, 0.7868], ["O", 0.5609, 0.2294, 0.4692], ["O", 0.7399, 0.8759, 0.5668], ["Hf", 0.5604, 0.1294, 0.5467], ["O", 0.8318, 0.4948, 0.8109], ["O", 0.4952, 0.9225, 0.5806], ["Hf", 0.6394, 0.8415, 0.3657], ["O", 0.3817, 0.079, 0.5902], ["N", 0.9643, 0.724, 0.3001], ["O", 0.4586, 0.648, 0.5484], ["O", 0.2954, 0.8505, 0.8441], ["O", 0.6442, 0.0433, 0.4909], ["Hf", 0.6426, 0.6615, 0.5195], ["O", 0.1804, 0.7037, 0.2701], ["Hf", 0.2742, 0.6555, 0.8408], ["O", 0.2297, 0.5318, 0.3875], ["Hf", 0.34, 0.7008, 0.3236], ["O", 0.9279, 0.5381, 0.6224], ["O", 0.5854, 0.9596, 0.8522], ["O", 0.9015, 0.2386, 0.8034], ["O", 0.1241, 0.1873, 0.8537], ["O", 0.2656, 0.7077, 0.6499], ["O", 0.1186, 0.6672, 0.7686], ["O", 0.4773, 0.3521, 0.3659], ["O", 0.487, 0.636, 0.3582], ["O", 0.5536, 0.2933, 0.6707], ["O", 0.9846, 0.5001, 0.3284], ["O", 0.0588, 0.4706, 0.6985], ["O", 0.9253, 0.1712, 0.3011], ["Hf", 0.3111, 0.1785, 0.3109], ["O", 0.5237, 0.8562, 0.3003], ["P", 0.0606, 0.663, 0.3147], ["O", 0.4487, 0.8476, 0.4072], ["O", 0.8324, 0.7376, 0.4661], ["P", 0.8124, 0.8446, 0.6165], ["O", 0.0837, 0.5183, 0.8655], ["Hf", 0.3017, 0.5844, 0.7064], ["O", 0.7211, 0.5912, 0.2489], ["O", 0.772, 0.3082, 0.7098], ["Hf", 0.8481, 0.2837, 0.3334], ["O", 0.1291, 0.1416, 0.4016], ["N", 0.7949, 0.8256, 0.3127], ["O", 0.2532, 0.6375, 0.4942], ["O", 0.0248, 0.0684, 0.7306], ["Hf", 0.9741, 0.4401, 0.7922], ["Hf", 0.939, 0.0879, 0.8161], ["O", 0.7574, 0.5252, 0.5211], ["O", 0.6421, 0.6379, 0.8134], ["O", 0.3617, 0.2819, 0.7503], ["Hf", 0.4616, 0.8112, 0.4996], ["O", 0.7311, 0.2816, 0.5886], ["O", 0.9359, 0.3237, 0.4209], ["Hf", 0.6306, 0.3958, 0.2865], ["Hf", 0.3659, 0.451, 0.396], ["O", 0.6987, 0.0922, 0.3767], ["Hf", 0.2538, 0.4808, 0.5444], ["O", 0.8357, 0.9685, 0.8872], ["Hf", 0.505, 0.0568, 0.4067], ["O", 0.6135, 0.7854, 0.4602], ["P", 0.0428, 0.1063, 0.6646], ["O", 0.4548, 0.528, 0.7163], ["O", 0.3722, 0.956, 0.4865], ["O", 0.1486, 0.7179, 0.3755], ["O", 0.456, 0.2627, 0.2497], ["O", 0.771, 0.8995, 0.7813], ["O", 0.1837, 0.0804, 0.5012], ["O", 0.2441, 0.4838, 0.7866], ["O", 0.7501, 0.8209, 0.678], ["O", 0.7589, 0.3192, 0.2555], ["Hf", 0.3687, 0.9244, 0.6457], ["O", 0.4552, 0.3344, 0.8494], ["Hf", 0.8327, 0.1229, 0.4534], ["O", 0.7352, 0.5651, 0.6991], ["Hf", 0.8009, 0.7338, 0.751], ["Hf", 0.6472, 0.4196, 0.4268], ["O", 0.8433, 0.9837, 0.405], ["O", 0.9734, 0.9679, 0.6225], ["O", 0.5342, 0.4607, 0.5938], ["Hf", 0.9693, 0.0298, 0.3295], ["N", 0.9472, 0.795, 0.8363], ["Hf", 0.1487, 0.8669, 0.793], ["O", 0.0023, 0.7943, 0.7211], ["Hf", 0.6537, 0.8278, 0.8542], ["Hf", 0.0848, 0.5532, 0.4343], ["O", 0.7222, 0.5701, 0.353], ["Hf", 0.929, 0.3482, 0.6282], ["Hf", 0.3934, 0.3609, 0.6604], ["O", 0.8094, 0.7095, 0.594], ["O", 0.2901, 0.078, 0.822], ["O", 0.2934, 0.9344, 0.7271], ["O", 0.9657, 0.1854, 0.6482], ["P", 0.8939, 0.6447, 0.4834], ["P", 0.4098, 0.2188, 0.801], ["O", 0.1965, 0.1801, 0.6457], ["O", 0.876, 0.5351, 0.4328], ["N", 0.4193, 0.7605, 0.7596], ["Hf", 0.1992, 0.9196, 0.5297], ["O", 0.9995, 0.1422, 0.4982], ["O", 0.3063, 0.5509, 0.2614], ["N", 0.0532, 0.7176, 0.4994], ["P", 0.1419, 0.1798, 0.4696], ["O", 0.2794, 0.4499, 0.6319], ["O", 0.537, 0.5075, 0.4584], ["O", 0.2613, 0.3381, 0.3196], ["Hf", 0.0721, 0.6802, 0.6754], ["Hf", 0.7204, 0.4818, 0.6213], ["H", 0.1057, 0.9401, 0.2627], ["H", 0.2688, 0.4124, 0.2894], ["H", 0.7803, 0.305, 0.2148], ["H", 0.2355, 0.5356, 0.2323], ["H", 0.734, 0.4273, 0.8178], ["H", 0.1733, 0.1679, 0.8843], ["H", 0.9298, 0.8441, 0.8712], ["H", 0.9145, 0.6942, 0.8507]]}, "definitions": "The barrier for holes is the channel's valence edge less the insulator's, and that for electrons is the insulator's conduction edge less the channel's. By our own rule, the glass's valence edge passes over one filled level for every 20 anions, which in oxides usually puts it 0.2 to 0.7 eV under the highest, and with nitrogen can put it further. Its conduction edge passes over up to as many empty levels that are spread over fewer than ten atoms.", "run_times": ["r²SCAN and HSE06 on the channel in our DFT code, 2 runs (3 to 12 atoms): 8 to 30 s each on 16 vCPUs (AMD EPYC, Intel Xeon).", "melt, quench and vibrations of the glass with PET-MAD, 6 runs (105 atoms): 2,264 to 3,047 s each on 4 vCPUs (AMD EPYC).", "r²SCAN relaxation of the glass in our DFT code, 6 runs (105 atoms): 192 to 1,246 s each on 16 vCPUs (AMD EPYC, Intel Xeon).", "levels of the glass in our DFT code, once with HSE06 and twice with dielectric-dependent PBE0, 6 runs (105 atoms): 442 to 782 s each on 16 vCPUs (AMD EPYC).", "melt and quench of the film with PET-MAD, 16 runs (126 atoms): 1,918 to 2,614 s each on 4 vCPUs (AMD EPYC).", "relaxation of the sheet on the film with PET-MAD and D3, 16 runs (162 atoms): 394 to 1,033 s each on 4 vCPUs (AMD EPYC, Intel Xeon).", "r²SCAN+rVV10 relaxation of the stack in our DFT code, 16 runs (162 atoms): 95 to 273 s each on 16 vCPUs (AMD EPYC)."]}